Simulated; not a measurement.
{"title": "First ligand exchange, on hydroxylated bixbyite In₂O₃(111), with 3.4 bridging OH per nm²: InI₃ monomer binds at O–H and loses I as HI", "sort": "first ligand exchange", "process": "Steps of this sort occur in a precursor's half-cycle of atomic layer deposition. These molecules and this surface are one of many combinations that were calculated for comparison, and need not be a working process.", "equation": "O–H* + InI₃ → O–InI₂* + HI", "notation": "A star marks what is bound to the surface. InI₃ arrives as a monomer. Such compounds can form dimers or chains, and the energies leave out what it takes to part those.", "surface": "hydroxylated bixbyite In₂O₃(111), with 3.4 bridging OH per nm²", "molecules": ["InI₃, indium triiodide", "HI, hydrogen iodide"], "series": [{"series": "on several surfaces: InI₃ monomer binds at X–H and loses I as HI", "what_changes": "the surface", "here": "hydroxylated bixbyite In₂O₃(111), with 3.4 bridging OH per nm²"}, {"series": "on hydroxylated bixbyite In₂O₃(111), with 3.4 bridging OH per nm²: InL₃ binds at O–H and loses L as HL", "what_changes": "the ligand L", "here": "I (monomer)"}], "method": {"slab": "The slab was cut from the bulk crystal, with 3 trilayers, of which the lowest is held. Water was split on it, at places that were sought with the learned potential PET-MAD and ranked in r²SCAN+rVV10. Its back has the same ending, which is held too. The cell has r²SCAN+rVV10's own lattice constants. For this record DFT relaxed all but the 49 held atoms of the slab's 138 (In₄₈H₁₂O₇₈), in a periodic cell of 14.32 by 14.32 Å at 120° (1.78 nm²) that is 27.5 Å high.", "dft": "Plane-wave PAW DFT in our DFT code, with a cutoff of 540 eV (around which the plane waves fade out), the Γ point alone, Gaussian smearing of 0.01 eV and a dipole correction. Each gas is one molecule in a box, at the same cutoff. Structures were converged on r²SCAN+rVV10's own forces, to 0.03 eV/Å unless a doubt says otherwise, by our optimiser, in which a learned potential only chooses the next point. Each energy is then a single point with a search for lower electronic states, magnetic ones included. The values in HSE06-D3(BJ), rev-vdW-DF2, RPBE and ωB97M-V are such single points on r²SCAN+rVV10's structures, and not those methods' own minima or saddles. RPBE has no dispersion term, so can put a state that dispersion binds, as it does a large adsorbed molecule, far too high.", "search": "Paths were searched with the potential PET-MAD (PET-MAD-S 1.6, learned from r²SCAN without spin), with D3(BJ) added. From 28 choices of reacting atoms it relaxed 213 poses with the bonds half made, tried to climb from 34 of them to saddles, and drove the bonds from 20 other starts, and found 20 paths, repeats included. The choices were of these sorts: at an OH bonded to two In, with that group's own hydrogen; at an OH bonded to three In, with that group's own hydrogen; at an OH bonded to three In, with the proton of a neighbour, an OH bonded to three In; at an OH bonded to three In, with the proton of a neighbour, an OH bonded to two In; at an OH bonded to two In, with the proton of a neighbour, an OH bonded to three In; at an O atom bonded to three In, with the proton of a neighbour, an OH bonded to two In; at an OH bonded to two In, with that group's own hydrogen, from a start that also touches an O atom bonded to four In; at an OH bonded to three In, with that group's own hydrogen, from a start that also touches an OH bonded to three In; and 2 more. A second learned potential made 152 further searches for saddles and relaxed 200 poses of the adsorbed gas. 5 of the lowest paths were then tried in DFT. The record gives one that runs downhill from the gas if there is one, and otherwise the lowest, preferring those without side reactions. A lower path, or another reaction altogether, may exist. Any barrier between the gas and the path's start wasn't searched for in DFT.", "zero_point_terms": "They are harmonic, from the vibrations of 12 atoms at and around the reacting bonds, with all the others held. Each is for r²SCAN+rVV10's own states, and needn't suit a method whose value is between others.", "warnings": "The optimiser's points go through the program's interface for dynamics, which can warn of a trajectory's energy whenever the search jumps to an unrelated structure. A real change of electronic state at a given structure shows against its single point, and is then listed as a doubt."}, "known_errors": ["This sort of step missed our check against measurements. Against 4 measured apparent activation energies, of silanes with silica's OH and of water with Al–CH₃, with zero-point terms added, r²SCAN+rVV10 was off by 0.27 eV on average (31% of their mean size), and too low in 2. On the same structures the error was 0.26 eV (30%) in HSE06-D3(BJ), 0.28 eV (33%) in rev-vdW-DF2, 0.48 eV (56%) in RPBE. Of 5 differences over 0.3 eV between those cases, r²SCAN+rVV10 had the right sign in 3, and was off by 0.45 eV (55%) on average. One reference was measured in supercritical CO₂, and one is our slope through two measured rates. No barrier of a metal precursor, or on a nitride, was checked. As a rough test of energies, one molecule's ligand exchanges in r²SCAN+rVV10 released this share of a whole cycle's measured heat, which includes the film's condensation: 72% for Al₂O₃.", "In 97 random steps of this kind, searched with one potential, a second search with twice the tries found a path more than 0.1 eV lower, or one with no barrier, in 16, where barriers averaged 0.9 eV. Three slower ones hadn't ended, and neither search can find a mechanism that wasn't among its routes.", "On our structures, mostly of non-metals, VASP's single points repeated 133 of r²SCAN+rVV10's barriers to 0.008 eV on average (1% of their mean size), and 159 reaction energies to 0.012 eV (1%). A finer k-mesh moved such values by under 0.01 eV on average (under 1%), and by 0.17 eV at most.", "Energies are electronic ones, extrapolated to no smearing, with no zero-point, thermal or entropy terms and no spin–orbit coupling. They hold for this slab and coverage, and the slab's size wasn't varied for this case."], "doubts": ["Some of these results are doubtful; see the notes after them."], "reacting_bonds": {"site_and_mechanism": "at an OH bonded to two In, with the proton of a neighbour, an OH bonded to three In", "bonds_to_form": ["H134–I140", "In139–O130"], "bonds_to_break": ["O128–H134"], "bonds_free_to_break_or_stay": ["In139–I140"]}, "outcome": "No saddle was found. The atoms were dragged into the product's bonding, and fell out of it when they were let go. So as far as it was followed, the step needs only the rise to the products apart. The rest of the way to the gas wasn't calculated.", "values": [{"quantity": "rise with no saddle", "definition": "The energy of the products apart less that of the adsorbed complex. r²SCAN+rVV10 found no saddle on the way. The other methods didn't test for one.", "eV": {"r²SCAN+rVV10": 2.21, "HSE06-D3(BJ)": 2.32, "rev-vdW-DF2": 2.0, "RPBE": 1.52, "ωB97M-V": 2.26}, "agreement": "The slab's 4 methods with dispersion span 0.32 eV, or 14% of r²SCAN+rVV10's value.", "zero_point_term_to_add_eV": {"r²SCAN+rVV10": -0.14}}, {"quantity": "adsorption energy", "definition": "The energy of the adsorbed complex less that of the reactants apart. It's negative where the gas binds, before it reacts. Only places near the reacting sites were searched.", "eV": {"r²SCAN+rVV10": -2.53, "HSE06-D3(BJ)": -2.83, "rev-vdW-DF2": -2.08, "RPBE": -0.74, "ωB97M-V": -2.58}, "agreement": "The slab's 4 methods with dispersion agree on the sign, and span 0.75 eV, or 30% of r²SCAN+rVV10's value. RPBE, without dispersion, has the same sign as r²SCAN+rVV10.", "zero_point_term_to_add_eV": {"r²SCAN+rVV10": 0.03}}, {"quantity": "reaction energy", "definition": "The energy of the products apart less that of the reactants apart. It's negative where the step releases energy. The surface after was relaxed from this path's end, and may not be in its lowest form.", "eV": {"r²SCAN+rVV10": -0.32, "HSE06-D3(BJ)": -0.51, "rev-vdW-DF2": -0.09, "RPBE": 0.78, "ωB97M-V": -0.33}, "agreement": "The slab's 4 methods with dispersion agree on the sign, and span 0.42 eV, or 131% of r²SCAN+rVV10's value. RPBE, without dispersion, has the opposite sign to r²SCAN+rVV10.", "zero_point_term_to_add_eV": {"r²SCAN+rVV10": -0.11}}, {"quantity": "reaction energy to the lowest product found", "definition": "The same equation's energy, to the lowest product of a separate search over sites and conformers, which a learned potential proposed and DFT relaxed. No path to that product was calculated. This case's series take this value. Its route or site, before it relaxed: at an OH bonded to three In, with the proton of a neighbour, an OH bonded to three In. In it O128 is bonded to In139, In108, In105 and In115; O129 is bonded to H134, In108, In116 and In106; H134 is bonded to O129; In139 is bonded to O128, O130, I140 and I142.", "eV": {"r²SCAN+rVV10": -0.41, "HSE06-D3(BJ)": -0.61, "rev-vdW-DF2": -0.23, "RPBE": 0.41, "ωB97M-V": -0.42}, "agreement": "The slab's 4 methods with dispersion agree on the sign, and span 0.38 eV, or 93% of r²SCAN+rVV10's value. RPBE, without dispersion, has the opposite sign to r²SCAN+rVV10."}], "states": {"about": "All of these are r²SCAN+rVV10's, unless a key names another method. An atom's number is its place in the cell, and a bonded neighbour is any atom within about 1.3 times the sum of the covalent radii, which at a saddle can be a mere contact. Energies count from the surface before the step, with any arriving gas far away. Stiff vibrations are the harmonic ones above 1300 cm⁻¹, of the atoms around the reacting bonds alone. A slab's gap and edges are those of the whole thin slab at its k-points, surface states and underside included, so they aren't the material's own. Where a molecule has no bound empty level, its LUMO is a state of its box. The dipole is the whole cell's, and is positive where its positive end is on top.", "in_order": [{"state": "the surface before the step", "is": "a minimum", "lengths_Å": {"O128–H134": 0.96}, "stiff_vibrations_per_cm": [3813, 3833], "bonded_neighbours_Å": {"O128": "H134 0.96, In108 2.28, In115 2.31, In105 2.43", "O130": "H138 0.96, In115 2.25, In109 2.29", "H134": "O128 0.96"}, "bader_charges_e": {"O128": -1.26, "O130": -1.25, "H134": 0.57}, "gap_eV": {"r²SCAN+rVV10": 1.77, "HSE06-D3(BJ)": 2.74}, "band_edges_from_the_vacuum_eV": {"r²SCAN+rVV10": {"highest_filled": -5.77, "lowest_empty": -4.0}, "HSE06-D3(BJ)": {"highest_filled": -6.43, "lowest_empty": -3.69}}, "dipole_e_Å": 0.02}, {"state": "the arriving gas", "is": "a molecule of InI₃", "lengths_Å": {"In139–I140": 2.64}, "bonded_neighbours_Å": {"In139": "I140 2.64, I142 2.64, I141 2.64", "I140": "In139 2.64"}, "bader_charges_e": {"In139": 1.12, "I140": -0.37}, "homo_lumo_gap_eV": {"r²SCAN+rVV10": 3.43, "HSE06-D3(BJ)": 4.08}}, {"state": "the adsorbed complex", "is": "a minimum off the path, the lowest that was found with the gas whole, which may lie at another site", "energy_eV": -2.53, "lengths_Å": {"In139–I140": 2.72, "In139–O119": 2.1, "I142–In104": 3.23}, "stiff_vibrations_per_cm": [3587, 3820], "bonded_neighbours_Å": {"In104": "O99 2.06, O101 2.19, O96 2.20, O80 2.21, O119 2.24, I142 3.23", "O119": "In139 2.10, In104 2.24, In105 2.27, In110 2.31", "In139": "O119 2.10, I141 2.68, I140 2.72, I142 2.80", "I140": "In139 2.72", "I142": "In139 2.80, In104 3.23"}, "bader_charges_e": {"In104": 1.89, "O119": -1.27, "In139": 1.33, "I140": -0.46, "I142": -0.48, "sum over the atoms from the gas": -0.02}, "gap_eV": {"r²SCAN+rVV10": 1.77, "HSE06-D3(BJ)": 2.7}, "dipole_e_Å": -0.62, "other_bonds_since_the_reactants": "In104–I142 and O119–In139 formed"}, {"state": "the path's start", "is": "a minimum", "energy_eV": -2.21, "lengths_Å": {"H134–I140": 2.9, "In139–O130": 2.08, "O128–H134": 0.97, "In139–I140": 2.72}, "other_bonds_since_the_reactants": "In102–I141 formed, and In115–O130 parted"}, {"state": "the path's end", "is": "no minimum, but the point to which the atoms were dragged", "energy_eV": -0.35, "lengths_Å": {"H134–I140": 1.61, "In139–O130": 2.08, "O128–H134": 5.01, "In139–I140": 7.12}, "other_bonds_since_the_reactants": "In102–I141 and O118–In139 formed, and In115–O130 parted"}, {"state": "the surface after the step", "is": "a minimum", "lengths_Å": {"In139–O130": 2.08}, "stiff_vibrations_per_cm": [3670], "bonded_neighbours_Å": {"O128": "In115 2.12, In108 2.13, In105 2.19", "O130": "H138 0.97, In139 2.08, In109 2.24", "In139": "O130 2.08, O118 2.09, I142 2.66, I141 2.73"}, "bader_charges_e": {"O128": -1.24, "O130": -1.22, "In139": 1.5}, "gap_eV": {"r²SCAN+rVV10": 1.69, "HSE06-D3(BJ)": 2.67}, "band_edges_from_the_vacuum_eV": {"r²SCAN+rVV10": {"highest_filled": -6.18, "lowest_empty": -4.49}, "HSE06-D3(BJ)": {"highest_filled": -6.88, "lowest_empty": -4.21}}, "dipole_e_Å": -0.5, "other_bonds_since_the_reactants": "In102–I141 and O118–In139 formed, and In115–O130 parted"}, {"state": "the leaving gas", "is": "a molecule of HI", "lengths_Å": {"H134–I140": 1.61}, "stiff_vibrations_per_cm": [2320], "bonded_neighbours_Å": {"H134": "I140 1.61", "I140": "H134 1.61"}, "bader_charges_e": {"H134": -0.06, "I140": 0.06}, "homo_lumo_gap_eV": {"r²SCAN+rVV10": 5.62, "HSE06-D3(BJ)": 6.19}}]}, "structures": {"about": "Positions in Å of the reacting groups and the atoms that hold them, with the vacuum along +z. The slab is periodic in its plane, so two bonded atoms may be printed a cell apart. The minima and saddles are r²SCAN+rVV10's.", "the path's start": "In102 12.54 9.65 14.02; In105 5.36 9.42 14.11; In108 7.21 12.41 14.22; In109 0.00 12.46 14.28; In115 3.84 12.64 14.28; O118 12.46 11.61 14.76; O128 5.48 11.55 15.36; O130 15.13 12.31 16.31; H134 5.39 11.45 16.32; H138 14.78 13.13 16.67; In139 15.04 10.78 17.72; I140 3.29 9.95 17.63; I141 13.59 8.59 16.84; I142 14.00 11.89 19.91", "the surface after the step": "In102 12.54 9.59 13.95; In105 5.35 9.52 14.22; In108 7.13 12.35 14.27; In109 0.08 12.47 14.26; In115 3.92 12.60 14.32; O118 12.43 11.56 14.89; O128 5.46 11.46 15.23; O130 14.69 12.32 16.47; H138 14.62 13.27 16.63; In139 12.91 11.35 16.92; I141 13.67 8.73 17.02; I142 11.03 12.25 18.57"}, "notes_on_the_results": {"doubts": ["One of the potential's lowest adsorbed complexes reacted as DFT relaxed it, by this step or another, so there may be a way with no barrier, or a deeper well before the saddle."]}, "run_times": ["search for the step's paths with the learned potential PET-MAD and D3(BJ) (142 atoms): 4,007 s on 16 vCPUs (Intel Xeon).", "first guesses at the step's saddles with the learned potential PET-MAD and D3(BJ) (142 atoms): 275 s on 16 vCPUs (Intel Xeon).", "searches for saddles and their ends with a learned potential, and not DFT, 3 runs (142 atoms): 21 to 224 s each on one shared H100.", "turning groups about their bonds, with no energies: 3 s on 4 vCPUs (AMD EPYC).", "relaxations with a learned potential, and not DFT, 2 runs (140 to 142 atoms): 13 to 25 s each on one shared H100.", "checks of the proposed structures with the learned potential PET-MAD and D3(BJ), 2 runs (142 atoms): 40 to 488 s each on 8 vCPUs (AMD EPYC, Intel Xeon).", "r²SCAN+rVV10 relaxation in our DFT code, with the learned potential PET-MAD choosing the steps, 10 runs (138 to 142 atoms): 54 to 330 s each on 16 vCPUs (AMD EPYC, Intel Xeon).", "r²SCAN+rVV10 single point in our DFT code, with a search for lower electronic states, 12 runs (138 to 142 atoms): 74 to 301 s each on 16 vCPUs (AMD EPYC, AMD EPYC 9755, Intel Xeon, Intel Xeon 6975P-C).", "r²SCAN+rVV10 relaxation of a molecule in our DFT code, with the learned potential PET-MAD choosing the steps, 2 runs (2 to 4 atoms): 13 to 22 s each on 8 vCPUs (AMD EPYC, Intel Xeon).", "r²SCAN+rVV10 single point of a molecule in our DFT code, with a search for lower electronic states, 2 runs (2 to 4 atoms): 25 to 48 s each on 8 vCPUs (AMD EPYC 9755, Intel Xeon).", "r²SCAN+rVV10 search for saddles and their ends in our DFT code, with the learned potential PET-MAD choosing the steps (142 atoms): 5,976 s on 16 vCPUs (Intel Xeon).", "search for the lowest product with the learned potential PET-MAD and D3(BJ) (142 atoms): 653 s on 16 vCPUs (AMD EPYC).", "rev-vdW-DF2 single point in our DFT code, with a search for lower electronic states, 2 runs (138 to 140 atoms): 68 to 96 s each on 16 vCPUs (AMD EPYC, Intel Xeon).", "RPBE single point in our DFT code, with a search for lower electronic states, 2 runs (138 to 140 atoms): 53 to 57 s each on 16 vCPUs (AMD EPYC).", "HSE06-D3(BJ) single point in our DFT code, with a search for lower electronic states (140 atoms): 20 s on one H100.", "ωB97M-V single point in our DFT code, with a search for lower electronic states (140 atoms): 41 s on one H100.", "rev-vdW-DF2 single point of a molecule in our DFT code, with a search for lower electronic states, 2 runs (2 to 4 atoms): 42 to 47 s each on 8 vCPUs (Intel Xeon).", "RPBE single point of a molecule in our DFT code, with a search for lower electronic states, 2 runs (2 to 4 atoms): 28 to 38 s each on 8 vCPUs (Intel Xeon).", "HSE06-D3(BJ) single point of a molecule in our DFT code, with a search for lower electronic states, 2 runs (2 to 4 atoms): 21 to 93 s each on 8 vCPUs (AMD EPYC, Intel Xeon).", "ωB97M-V single point of a molecule in our DFT code, with a search for lower electronic states, 2 runs (2 to 4 atoms): 64 to 68 s each on 8 vCPUs (AMD EPYC).", "HSE06-D3(BJ) single point in our DFT code, with a search for lower electronic states (138 atoms): 20 s on one H200.", "ωB97M-V single point in our DFT code, with a search for lower electronic states (138 atoms): 40 s on one H200.", "rev-vdW-DF2 single points on 2 structures in our DFT code, with a search for lower electronic states (142 atoms): 511 s on 16 vCPUs (Intel Xeon).", "RPBE single points on 2 structures in our DFT code, with a search for lower electronic states (142 atoms): 243 s on 16 vCPUs (Intel Xeon).", "HSE06-D3(BJ) single points on 2 structures in our DFT code, with a search for lower electronic states (142 atoms): 39 s on one H100.", "ωB97M-V single points on 2 structures in our DFT code, with a search for lower electronic states (142 atoms): 81 s on one H100.", "r²SCAN+rVV10 force constants by finite differences in our DFT code, 3 runs (138 to 142 atoms): 649 to 2,538 s each on 16 vCPUs (AMD EPYC, Intel Xeon).", "r²SCAN+rVV10 force constants by finite differences in our DFT code, 2 runs (2 to 4 atoms): 39 to 220 s each on 8 vCPUs (AMD EPYC, Intel Xeon)."]}